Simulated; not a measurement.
{"formula": "TlDySe2", "space_group": "R-3m", "property": "point defect", "of": {"defect": "Tl on Se's site"}, "method": {"name": "HSE06 supercell at one k-point, with the atoms held where r²SCAN+rVV10 left them after a search in PBEsol, and corrected for its size", "program": "VASP 6.6.1, with our DFT code for the band gap and the permittivities, our DFT code for the step to the valence-band top, and pydefect 0.10.1 for the correction", "known_error": "This sort of defect wasn't checked systematically, but donors' levels deeper than 0.1 eV were 0.3 eV from measured ones on average, and anion vacancies' 0.5 eV. Any check of this hybrid's levels against measurement, here or in the notes, used r²SCAN's step from the supercell's highest filled level to the valence-band top. None was repeated with the hybrid's own step, which is used here. That step is calculated in our DFT code, and is taken to be the same in VASP."}, "notes": ["Charges from +3 to −3 were calculated, in a supercell of 48 atoms whose images lie 11.5 Å apart. There, at one mean-value k-point, away from Γ, VASP relaxed 25 defect structures with PBEsol, and then, with r²SCAN+rVV10, the best at each charge that the defect held. A relaxation stops, often at its first step in the second functional, once it is predicted to gain under 4 meV more in the first or 8 meV in the second, and that gain is counted. One that runs out of steps may have up to 50 meV left. The size correction (after Kumagai and Oba) uses a static permittivity of 19 to 25 by axis.", "The remaining notes are on the crystal's structure and ground state.", "Dy is calculated as trivalent, with its 4f electrons held in the core, so their moment and levels are left out. Its PAW file is pslibrary's, regenerated with an added f projector that was set by agreement with VASP.", "The gap in r²SCAN+rVV10 is typically 20 to 30% too narrow, by our tests.", "The ground state's values with spin–orbit coupling are our DFT code's without it, plus the changes that VASP finds in r²SCAN, since our DFT code can't add it with our PAW files that hold 4f electrons in the core."], "caution": "Some of these results are doubtful; see the notes after them.", "values": {"host_band_gap_eV": 1.7, "stable_charges": [3, 2, 1, 0, -1, -2, -3], "further_charges_may_be_stable": true, "transition_levels": [{"charges": "+3/+2", "above_valence_band_eV": 0.3, "below_conduction_band_eV": 1.4}, {"charges": "+2/+1", "above_valence_band_eV": 0.37, "below_conduction_band_eV": 1.33}, {"charges": "+1/0", "above_valence_band_eV": 0.52, "below_conduction_band_eV": 1.18}, {"charges": "0/-1", "above_valence_band_eV": 0.99, "below_conduction_band_eV": 0.71}, {"charges": "-1/-2", "above_valence_band_eV": 1.08, "below_conduction_band_eV": 0.62}, {"charges": "-2/-3", "above_valence_band_eV": 1.28, "below_conduction_band_eV": 0.42}]}, "structure": {"cell": {"a": 4.127, "c": 23.085}, "sites": [["Tl", "3a", 0, 0, 0], ["Dy", "3b", 0, 0, 0.5], ["Se", "6c", 0, 0, 0.2353]], "relaxed_in": "r²SCAN+rVV10", "starting_structure": "a calculated one from the Materials Project"}, "ground_state": {"method": "r²SCAN+rVV10", "program": "our DFT code", "energy_above_hull_meV_per_atom": 0, "magnetic_order_without_4f_moments": "none"}, "notes_on_the_results": {"notes": ["VASP then ran HSE06 on seven of the defect's structures and on the perfect cell, with the atoms held. Those are the states that were stable in r²SCAN or might become so, and the hybrid hasn't tested any other charge. The valence-band top is the perfect cell's highest level, moved by HSE06's own step from its k-point to the true top, and the gap of 1.7 eV is HSE06's by our DFT code. These values leave out spin–orbit coupling, which narrows the ground state's gap by 0.09 eV. The 4f electrons of Dy are held in the core, so any band edge, level or trapping that they would bring is left out. The step from the perfect cell's highest filled level to the valence-band top is 0.71 eV, by two HSE06 runs in our DFT code on r²SCAN+rVV10's structures: the perfect supercell at its one k-point, and the crystal's own cell on a k-mesh. Having only one k-point shifts that level, usually downwards through the exact exchange, and counting the step from it cancels that error.", "As the Fermi level rises through the gap, the defect's charge goes from +3 to +2, then +1, then 0, then −1, then −2, then −3. (+3/+2) lies 0.30 eV above the valence-band top and 1.40 eV below the conduction-band bottom. (+2/+1) lies 0.37 eV above the valence-band top and 1.33 eV below the conduction-band bottom. (+1/0) lies 0.52 eV above the valence-band top and 1.18 eV below the conduction-band bottom. (0/−1) lies 0.99 eV above the valence-band top and 0.71 eV below the conduction-band bottom. (−1/−2) lies 1.08 eV above the valence-band top and 0.62 eV below the conduction-band bottom. (−2/−3) lies 1.28 eV above the valence-band top and 0.42 eV below the conduction-band bottom.", "Counting from the valence-band top, the study from r²SCAN+rVV10's energies, in the same gap, has (+3/+2) at 0.15 eV; (+2/+1) at 0.30 eV; (+1/0) at 0.46 eV; (0/−1) at 0.95 eV; (−1/−2) at 1.04 eV; (−2/−3) at 1.24 eV.", "At a charge of −3, it has 3 Dy at 2.96 Å and 3 Tl at 2.98 Å, where Se had 3 Dy at 2.86 Å and 3 Tl at 3.29 Å. At a charge of −2, with one unpaired electron and 68% of the atoms' spin on two Tl and one Dy, it has 3 Dy at 2.97 to 3.05 Å and 3 Tl at 2.98 to 3.02 Å, where Se had 3 Dy at 2.86 Å and 3 Tl at 3.29 Å, and lies 0.3 Å off the site. At a charge of −1, with two unpaired electrons and 42% of the atoms' spin on one Tl and one Dy, it has 3 Tl at 3.05 Å and 3 Dy at 3.11 Å, where Se had 3 Dy at 2.86 Å and 3 Tl at 3.29 Å, and lies 0.3 Å off the site. At a charge of 0, with three unpaired electrons, it has 3 Tl at 3.12 Å and 3 Dy at 3.19 Å, where Se had 3 Dy at 2.86 Å and 3 Tl at 3.29 Å, and lies 0.3 Å off the site. At a charge of +1, with two unpaired electrons and 56% of the atoms' spin on one Tl and two Dy, it has 3 Tl at 3.13 to 3.21 Å and 3 Dy at 3.28 to 3.44 Å, where Se had 3 Dy at 2.86 Å and 3 Tl at 3.29 Å, and lies 0.4 Å off the site.", "That near the valence-band top, and at so high a charge, (+3/+2) may not lie in the gap at all, given the error of the correction for the cell's size.", "No charge more positive than +3 was calculated, though it may reach one, so a level may be missing. Each charge's spin was chosen at a k-point that splits degenerate levels, and in PBEsol unless another came close there, so a higher one may be the true one. Only the nearest neighbours are listed, so longer bonds may be left out.", "The charges +2, +1, −1 and −2 are stable by 0.10 eV at most, which is within this method's error, so they may not all be stable."]}, "run_times": {"this_property": ["Our DFT code, r²SCAN single point, 2 runs (4 atoms): 5 s (100 k-points) and 6 s (392 k-points) on 4 vCPUs (AMD EPYC).", "Our DFT code, r²SCAN single point with band energies, 4 runs (4 atoms): from 5 s (100 k-points, bands at 26 k-points) to 7 s (196 k-points, bands at 4 k-points) on 4 vCPUs, summing to 23 s.", "Our DFT code, HSE06 single point with band energies (4 atoms, 196 k-points, bands at 3 k-points): 51 s on 16 vCPUs (Intel Xeon).", "Our DFT code, r²SCAN DFPT Γ-point phonons, permittivity and Born charges with their ground state (4 atoms, 196 k-points, 256-point k-mesh for the field's response in a reduced basis, 2,376-point k-mesh for the sum of the electric susceptibility): 2.6 min on 16 vCPUs (Intel Xeon).", "pydefect, finite-size charge corrections, 39 runs: 2 to 3 s each on 4 vCPUs, summing to 85 s.", "Our DFT code, HSE06 single point of the perfect supercell for the step to the valence-band top (48 atoms, 1 k-point): 27 s on 16 vCPUs (Intel Xeon).", "Our DFT code, HSE06 single point with band edges for the step to the valence-band top (4 atoms, 196 k-points): 14 s on 16 vCPUs (Intel Xeon).", "Its runs, timed or not, include those on the perfect crystal, and the semilocal search for the defect's structures."]}}